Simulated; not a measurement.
{"formula": "Ti3NiRu2", "space_group": "P4/mmm", "property": "Bader charges", "method": {"name": "r²SCAN, with Bader's analysis of the density", "program": "our DFT code", "known_error": "In our tests on over 100 crystals, our DFT code's and VASP's mean charges of an element differed by 0.01 e in the median, and by about 0.3 e at most, in perchlorates, where our DFT code's match a calculation with all the electrons."}, "notes": ["Sites are numbered by element in the order of the structure's list, and are given only where an element's atoms differ by 0.05 e or more.", "A Bader charge is not an oxidation state: in a salt it's usually smaller, and in an alloy it also counts how the atoms share the space.", "Our own script averages the atoms' charges, and gives any maximum of the density on a bond between two like atoms of a non-metal or metalloid to those atoms.", "Electrons between the atoms, as in an electride, count as an atom's unless the density has a maximum there.", "The remaining notes are on the crystal's structure and ground state.", "r²SCAN can give a metal moments that are too large, or that the real one lacks, and can choose the wrong order."], "structure": {"cell": {"a": 3.067, "c": 8.996}, "sites": [["Ti", "1a", 0, 0, 0], ["Ti", "2g", 0, 0, 0.3383], ["Ni", "1d", 0.5, 0.5, 0.5], ["Ru", "2h", 0.5, 0.5, 0.1711]], "relaxed_in": "r²SCAN", "starting_structure": "a calculated one from the Alexandria database"}, "values": {"mean_charges_e": {"Ti": 1.4, "Ni": -1.22, "Ru": -1.49}, "charges_of_unlike_sites_e": {"Ti1": 1.44, "Ti2": 1.38}, "mean_basin_volumes_Å3": {"Ti": 9.5, "Ni": 16.5, "Ru": 19.9}}, "ground_state": {"method": "r²SCAN", "program": "our DFT code", "energy_above_hull_meV_per_atom": 28, "magnetic_order": "antiferromagnetic"}, "run_times": {"this_property": ["Our DFT code, r²SCAN single point with Bader charges, 2 runs (12 atoms, 512 k-points, spin-polarised): 19 to 27 s each on 16 vCPUs (AMD EPYC)."]}}